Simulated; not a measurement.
{"property": "adsorption energy", "adsorbate": "SiMe4", "adsorbate_name": "tetramethylsilane", "adsorbate_formula": "C4H12Si", "surface": "bare β-Ga₂O₃(010)", "series": ["Adsorption of trimethylsilyl compounds, Me3SiX, on bare β-Ga₂O₃(010), changing the group X", "Adsorption of the methylchlorosilanes on bare β-Ga₂O₃(010), changing the number of Cl", "Adsorption of the methylsilanes on bare β-Ga₂O₃(010), changing the number of methyl groups", "Adsorption of the compounds SiX4 on bare β-Ga₂O₃(010), changing the ligands", "Adsorption of SiMe4 on bare oxides, changing the oxide", "Adsorption of SiMe4 on β-Ga₂O₃(010), changing how the surface is ended"], "definition": "The energy of the slab with one adsorbate, less those of the relaxed clean slab and the free adsorbate, so that a negative one means binding. It has no zero-point, thermal or spin–orbit term.", "method": "Plane-wave PAW DFT, with a dipole correction and Gaussian smearing of 0.01 eV, extrapolated to none. r²SCAN+rVV10 relaxed the slabs at a cutoff of 570 eV with the Γ point. rev-vdW-DF2, RPBE-D3, HSE06-D3 and ωB97M-V are self-consistent single points on those structures, at 510 eV (570 for ωB97M-V). D3 is the dftd3 library's, with zero damping for RPBE and Becke–Johnson damping for HSE06. The free adsorbate is in a box, at Γ, relaxed from a conformer that the learned potential OrbMol chose. The DFT code's cutoffs are the middle of a smooth edge, and its single points have its search for lower electronic states. The slab's runs have no spin, and that with the adsorbate was tested for a magnetic state.", "slab": "The slab was cut from the bulk crystal, with 6 planes, of which the lowest 2 are held. Its back is bare and relaxed. Its cell has 48 Ga and 72 O, and one adsorbate on one side, which is 0.73 per nm².", "search": "The learned potential PET-MAD with D3 and another learned potential proposed poses from 240 starts and 48 further moves. DFT took a few steps in 10 trials, and went on to relax 4. The search was for the whole molecule, and didn't look for its reactions, whose products may lie much lower. Starts were put in contact, so a barrier may lie between the gas and a structure here.", "known_errors": "Against 25 measured energies of small molecules on bare MgO, TiO₂ and ZnO, r²SCAN+rVV10 passed our check. It missed them by 0.12 eV on average (20% of their mean), always binding too strongly, and changes between like cases by 0.08 eV (23%). The other methods' errors in the energies were 9% in rev-vdW-DF2, 17% in RPBE-D3, 24% in HSE06-D3 and 19% in ωB97M-V. None of those adsorbates had Si, so this case counts as unchecked. In 76 adsorptions of molecules on silicon and, less often, its oxide and nitride, mostly weak ones, the mean differences from our values corrected to CCSD(T) were 8% (0.05 eV) for r²SCAN+rVV10, 10% for rev-vdW-DF2, 12% for ωB97M-V, 15% for RPBE-D3 and 17% for HSE06-D3. In 70 random cases, two searches that were at least as thorough as this one differed by over 0.05 eV in five (by up to 1.2 eV, or about 50%), and in a sixth only one of them found a minimum with the molecule whole. So a lower structure is missed in a few per cent or more. In 25 cases, 1.3 to 2 times the area moved the energy by 0.02 eV on average (1%), and 0.19 at most. In 27 cases on nine crystalline faces, a slab half as thick again moved it by 0.01 eV on average (1%) and 0.08 at most, but on rutile TiO₂(110) the thickness moved it by up to 0.3 eV (12%).", "notes": ["The energies here count from a higher, metastable form."], "adsorption_energy_eV": {"r²SCAN+rVV10": -0.9, "rev-vdW-DF2": -0.65, "RPBE-D3": -0.59, "HSE06-D3": -0.92, "ωB97M-V": -0.89}, "agreement": "The 5 functionals agree on the sign. They span 0.33 eV, or 37% of r²SCAN+rVV10's value.", "log10_of_the_desorption_rate_per_s": {"about": "Only an estimate, which takes the binding energy for the barrier. Its prefactor of 1e16 per second is assumed, and could be off by two or three powers of ten. Each 0.1 eV of error in the energy is about another, and r²SCAN+rVV10 mostly binds too strongly, so the true rate is probably higher, and may lie outside the range. A reaction may come first.", "150 °C": {"r²SCAN+rVV10": 5, "range_over_the_functionals": [5, 9]}, "300 °C": {"r²SCAN+rVV10": 8, "range_over_the_functionals": [8, 11]}}, "in_r²SCAN+rVV10": {"geometry": {"about": "A bond here is a distance within 0.4 Å of the sum of two covalent radii, or 0.3 Å with H, and a partial one within about 0.7 Å.", "binding": "Its C is near enough to the surface's Ga for a long or partial bond.", "bonds_to_the_surface": {"adsorbate C (which had bonds to 3 H and 1 Si) to surface Ga (which had bonds to 3 O)": {"ang": [2.51], "bond_index_ICOBI": [0.17]}}, "height_of_its_lowest_C_over_the_outermost_O_ang": 2.02, "its_most_changed_bonds_free_and_adsorbed_ang": {"Si–C": [[1.873, 1.896], [1.873, 1.895], [1.873, 1.858], [1.872, 1.867]], "C–H": [[1.092, 1.107], [1.092, 1.106], [1.092, 1.097], [1.092, 1.097]]}, "largest_move_in_the_slab_but_for_H_ang": {"Ga": 0.21}, "shortest_distance_to_its_periodic_images_ang": 6.92}, "parts_of_the_energy_eV": {"straining_the_slab": 0.14, "straining_the_adsorbate": 0.23, "joining_the_two_in_those_shapes": -1.27}, "rVV10's_term_within_the_whole_eV": -0.39, "bader_charges_e": {"net_on_the_adsorbate's_atoms": 0.12, "at_its_closest_bonds_before_and_after": {"adsorbate C (which had bonds to 3 H and 1 Si)": [-0.72, -0.76], "surface Ga (which had bonds to 3 O)": [1.85, 1.86]}}, "dipole_of_the_free_adsorbate_debye": 0.0, "shift_of_the_vacuum_level_on_adsorption_eV": -0.81, "other_relaxed_structures": [{"binding": "1 of its C is bonded to 1 Ga of the surface.", "closest_bonds": ["adsorbate C (which had bonds to 3 H and 1 Si) to surface Ga (which had bonds to 3 O), 2.33 Å"], "energy_from_the_same_zero_eV": -0.85}], "structure": {"about": "In Å, from the slab's nearest atom, with z along the outward normal.", "cell_ang": [[11.595, 0.0, 0.0], [-2.913, 11.854, 0.0], [0.0, 0.0, 29.0]], "adsorbate": ["Si -1.24 1.95 3.30", "C -1.25 1.10 4.96", "H -0.30 1.24 5.48", "H -1.43 0.03 4.86", "H -2.04 1.51 5.60", "C 0.10 1.15 2.23", "H -0.13 0.08 2.20", "H -0.02 1.72 1.28", "H 1.13 1.28 2.58", "C -2.88 1.59 2.41", "H -3.56 0.97 3.01", "H -2.69 0.98 1.51", "H -3.44 2.52 2.22", "C -0.94 3.77 3.46", "H 0.02 3.97 3.95", "H -1.72 4.25 4.05", "H -0.92 4.23 2.47"], "nearest_atoms_of_the_slab": ["Ga 0.00 0.00 0.00", "O -1.28 3.26 0.21", "Ga -2.90 2.66 -0.05", "O -1.61 -0.65 0.21", "O -4.42 3.60 0.18", "O 1.37 3.62 0.23", "O 0.10 1.26 -1.34", "O 1.51 -0.98 0.16", "O -4.28 -1.00 0.22", "O -3.01 1.35 -1.33", "Ga -0.17 3.20 -1.27", "Ga -2.73 -0.59 -1.25", "Ga 2.92 2.79 -0.16", "Ga -5.83 -0.17 -0.16", "Ga 1.46 5.44 -0.18", "O 2.77 1.39 -1.34", "O -1.45 7.31 0.21", "Ga -4.32 5.43 -0.20"]}}, "orbital_levels_from_the_vacuum_eV": {"about": "A thin slab's edges differ from a thick crystal's, and may be those of either face. An empty level within 1.2 eV of the vacuum is left out.", "r²SCAN+rVV10": {"clean_slab_over_the_whole_zone": {"highest_filled": -6.41, "lowest_empty": -4.49}, "free_adsorbate": {"highest_filled": -7.26}, "with_the_adsorbate_on_the_mesh": {"highest_filled": -5.61, "lowest_empty": -3.65, "shares_of_those_on_the_adsorbate": [0.0, 0.02]}}, "HSE06": {"clean_slab_over_the_whole_zone": {"highest_filled": -7.19, "lowest_empty": -4.08}, "free_adsorbate": {"highest_filled": -7.92}, "with_the_adsorbate_on_the_mesh": {"highest_filled": -6.42, "lowest_empty": -3.27, "shares_of_those_on_the_adsorbate": [0.0, 0.02]}}}, "runs_below": "They are those on the slab with its adsorbate, and any that ran out of memory. The references' had like inputs, and are left out with their warnings. The first steps were stopped after six on purpose, which the DFT code can call a failure.", "run_times": ["relaxations with a learned potential, and not DFT (137 atoms): 27 s on one shared H100.", "search for poses with the learned potential PET-MAD-S 1.6.0 and D3 (137 atoms): 1,209 s on 16 vCPUs (AMD EPYC).", "r²SCAN+rVV10 first steps from several poses in the DFT code, 3 runs (137 atoms): 574 to 810 s each on 8 vCPUs (AMD EPYC, Intel Xeon).", "r²SCAN+rVV10 relaxation, 4 runs (137 atoms): 385 to 916 s each on 8 vCPUs (AMD EPYC, Intel Xeon).", "r²SCAN+rVV10 single point, 2 runs (137 atoms): 322 to 653 s each on 8 vCPUs (AMD EPYC, Intel Xeon).", "rev-vdW-DF2 and RPBE single points (137 atoms): 171 s on 8 vCPUs (Intel Xeon).", "HSE06 single point (137 atoms): 1,366 s on 8 vCPUs (Intel Xeon).", "run in the DFT code that needed more memory: 547 s on 8 vCPUs (AMD EPYC).", "ωB97M-V single point (137 atoms): 910 s on 16 vCPUs (Intel Xeon)."]}